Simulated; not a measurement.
{"formula": "Li3VO4", "space_group": "Pnma", "property": "orbital make-up of the electronic states", "method": {"name": "r²SCAN, with Löwdin's projections of the states", "program": "our DFT code", "known_error": "In our tests on 61 crystals, our DFT code and VASP agreed within 0.05 eV on a centre and 1 point on a share nine times in ten, but another choice of orbitals often changes a share by 10 to 60% of itself, and typically moves a centre by 0.1 eV, or by 0.3 for an early metal's d and 0.7 for a metal's p."}, "notes": ["Our DFT code projects the states on free atoms' orbitals, made orthogonal by Löwdin's method, and our own script averages over energy, so counts and shares are approximate.", "A shell's centre is the mean energy of the middle 80% of its filled states, over all its element's atoms, and its marks are the means around their 10% and 90% points. Its count includes its share of the bonds, so a formally empty shell has one too.", "What a shell has below the lowest energy that is counted, as in the 2s bands of N, O and F, is left out, so its count can be short.", "Energies are from the valence-band top, and states are counted down to −12 eV. A shell may have gaps between its marks, so its centre is a mean and needn't be a level. Weight in a distant band can pull a mark far out, and the centre too.", "The shares of the highest filled and the lowest empty state are means over any states that are degenerate with them. Those within 0.3 eV can differ, since a flatter band nearby can outweigh that state.", "The rest of the states lies in shells that aren't named, such as most elements' outer s, or in no orbital, as between the atoms. Most metals' empty p shells aren't projected on, so their neighbours' counts and shares take in part of that weight.", "The remaining notes are on the crystal's structure and ground state.", "In a chromate or an alkali metal's vanadate, the gap in r²SCAN can be too wide, as four were by 15 to 23% in our tests."], "values": {"filled_shells": {"V 3d": {"electrons_per_atom": 2.9, "centre_eV": -2.68, "lower_mark_eV": -3.2, "upper_mark_eV": -2.0}, "O 2p": {"electrons_per_atom": 5.0, "centre_eV": -1.57, "lower_mark_eV": -3.0, "upper_mark_eV": -0.2}}, "shares_within_0.3_eV_of_the_valence_band_top_percent": {"O 2p": 98, "the rest": 2}, "shares_within_0.3_eV_of_the_conduction_band_bottom_percent": {"V 3d": 69, "O 2p": 26, "the rest": 5}, "shares_of_the_highest_filled_state_percent": {"O 2p": 99, "the rest": 1}, "shares_of_the_lowest_empty_state_percent": {"V 3d": 71, "O 2p": 22, "the rest": 7}}, "structure": {"cell": {"a": 10.795, "b": 6.294, "c": 5.052}, "sites": [["Li", "4c", 0.079, 0.25, 0.1931], ["Li", "8d", 0.1665, 0.5042, 0.812], ["V", "4c", 0.4141, 0.25, 0.8169], ["O", "4c", 0.0635, 0.25, 0.7942], ["O", "4c", 0.4137, 0.25, 0.157], ["O", "8d", 0.1616, 0.5275, 0.2073]], "relaxed_in": "r²SCAN", "starting_structure": "a calculated one from the Materials Project"}, "ground_state": {"method": "r²SCAN", "program": "our DFT code", "energy_above_hull_meV_per_atom": 5, "magnetic_order": "none"}, "notes_on_the_results": {"notes": ["The remaining notes are on the crystal's structure and ground state.", "The crystal lies 5 meV per atom above another structure of this formula, a measured one (COD 1528868) in space group Pmn2_1."]}, "run_times": {"this_property": ["Our DFT code, r²SCAN single point with density of states (32 atoms, 60 k-points, 594-point k-mesh for the density of states): 35 s on 16 vCPUs (AMD EPYC)."]}}